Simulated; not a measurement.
{"formula": "Ti5GaAl2", "space_group": "I4/mmm", "property": "orbital make-up of the electronic states", "method": {"name": "r²SCAN, with Löwdin's projections of the states", "program": "our DFT code", "known_error": "In our tests on 61 crystals, our DFT code and VASP agreed within 0.05 eV on a centre and 1 point on a share nine times in ten, but another choice of orbitals often changes a share by 10 to 60% of itself, and typically moves a centre by 0.1 eV, or by 0.3 for an early metal's d and 0.7 for a metal's p."}, "notes": ["Our DFT code projects the states on free atoms' orbitals, made orthogonal by Löwdin's method, and our own script averages over energy, so counts and shares are approximate.", "A shell's centre is the mean energy of the middle 80% of its filled states, over all its element's atoms, and its marks are the means around their 10% and 90% points. Its count includes its share of the bonds, so a formally empty shell has one too.", "Energies are from the Fermi level, and states are counted down to −17 eV. A shell may have gaps between its marks, so its centre is a mean and needn't be a level. Weight in a distant band can pull a mark far out, and the centre too.", "Densities of states are of both spins, and are converged to about 5%, except beside narrow peaks and in dips. Those at the Fermi level are averaged over about 0.1 eV, so beside a steep edge they take in its tail.", "The rest of the states lies in shells that aren't named, such as most elements' outer s, or in no orbital, as between the atoms. Most metals' empty p shells aren't projected on, so their neighbours' counts and shares take in part of that weight."], "structure": {"cell": {"a": 3.953, "c": 16.496}, "sites": [["Ti", "2a", 0, 0, 0], ["Ti", "8g", 0, 0.5, 0.125], ["Ga", "2b", 0, 0, 0.5], ["Al", "4e", 0, 0, 0.2494]], "relaxed_in": "r²SCAN", "starting_structure": "a calculated one from the Alexandria database"}, "values": {"filled_shells": {"Ti 3d": {"electrons_per_atom": 2.9, "centre_eV": -1.26, "lower_mark_eV": -3.5, "upper_mark_eV": -0.2}, "Ga 4s": {"electrons_per_atom": 1.2, "centre_eV": -6.98, "lower_mark_eV": -7.9, "upper_mark_eV": -4.7}, "Ga 4p": {"electrons_per_atom": 2.7, "centre_eV": -2.55, "lower_mark_eV": -4.3, "upper_mark_eV": -1.1}, "Al 3p": {"electrons_per_atom": 2.5, "centre_eV": -2.98, "lower_mark_eV": -6.6, "upper_mark_eV": -0.8}}, "states_at_the_fermi_level_per_eV_per_atom": 0.92, "mean_states_per_eV_per_atom_in_ranges_from_the_fermi_level": {"−1.5 to 0 eV": 0.91, "−0.3 to 0 eV": 1.08, "0 to 0.3 eV": 0.82, "0 to 1.5 eV": 0.85}, "shares_at_the_fermi_level_percent": {"Ti 3d": 80, "Al 3p": 8, "Ga 4p": 3, "the rest": 9}, "states_at_the_fermi_level_per_eV_per_atom_of_its_element": {"Ti 3d": 1.18, "Ga 4s": 0.009, "Ga 4p": 0.21, "Al 3p": 0.28}}, "ground_state": {"method": "r²SCAN", "program": "our DFT code", "energy_above_hull_meV_per_atom": 29, "magnetic_order": "none"}, "notes_on_the_results": {"notes": ["Within 1.5 eV of the Fermi level the density of states, per eV and atom and averaged over about 0.1 eV, is highest (1.15) at −0.15 eV. Within 1.5 eV of the Fermi level it is lowest (0.44) at −1.45 eV."]}, "run_times": {"this_property": ["Our DFT code, r²SCAN single point with density of states (8 atoms, 9×9×9 k-mesh, 17×17×17 k-mesh for the density of states): 17 s on 16 vCPUs (AMD EPYC)."]}}